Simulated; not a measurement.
{"formula": "La3Te4", "space_group": "I-43d", "property": "the elastic constants, and the bulk, shear and Young's moduli, in a hybrid", "method": {"name": "small strains in a hybrid, starting from the crystal as relaxed in r²SCANh", "program": "dft", "run_in": "r²SCANh", "as_run": ["The DFT code strained the relaxed crystal in r²SCANh. Its stresses are corrected for a coarse k-mesh by runs of r²SCAN. r²SCAN has next to no gap there, so that correction is rough. With unscreened exchange a metal's shear constants may be further off."], "in_general": "The crystal is strained slightly along each independent direction, in the hybrid that relaxed it and its own magnetic order. Each cell's atoms are relaxed on a coarse k-mesh, and r²SCAN's change of stress on a fine one corrects for that, except in a magnetic or correlated insulator, or where a strain nearly closes r²SCAN's gap. The moduli are Hill's means at 0 K. The DFT code relaxes the crystal and each strained cell's atoms, and gives the stresses. Our own scripts combine them and fit the constants.", "caveats": ["Those differ slightly, which adds to the error of any difference between the runs, and can by itself fail a check."]}, "caution": "Some of these results are doubtful; see the notes after them.", "values": {"bulk_modulus_in_GPa": 57, "shear_modulus_in_GPa": 20, "Young's_modulus_in_GPa": 54}, "structure": {"cell": {"a": 9.701}, "sites": [["La", "12a", 0.375, 0, 0.25], ["Te", "16c", 0.075, 0.075, 0.075]], "relaxed_in": "r²SCANh", "starting_structure": "a measured one from the Crystallography Open Database"}, "notes_on_the_results": {"notes": ["The DFT code strained the relaxed crystal in r²SCANh. Its stresses are corrected for a coarse k-mesh by runs of r²SCAN. r²SCAN has next to no gap there, so that correction is rough. With unscreened exchange a metal's shear constants may be further off.", "Elastic constants in GPa (atoms relaxed under strains of about 2%): C₁₁ = 82.9, C₁₂ = 43.8, C₄₄ = 20.3.", "A polycrystal, by Hill's mean: bulk modulus 56.8 GPa, shear modulus 20.0 GPa, Young's modulus 53.7 GPa, Poisson's ratio 0.34.", "A strain moves atoms by up to 0.11 Å, so a constant may depend on the strain's size.", "With 27 k-points on the coarse mesh in place of 8, the bulk and shear moduli are 57.2 and 19.5 GPa, and single strains' stiffnesses move by up to 6%.", "Held at the hybrid's lattice and not its own, and with its atoms relaxed, r²SCAN gives a bulk modulus of 55.3 GPa and a shear modulus of 22.6 GPa."], "on_the_method": {"caveats": ["With 27 k-points on the coarse mesh in place of 8, the bulk and shear moduli are 57.2 and 19.5 GPa, and single strains' stiffnesses move by up to 6%."]}}, "run_times": {"this_calculation": ["r²SCAN relaxation in a fixed cell for the elastic constants, 3 runs (14 atoms, 7×7×7 k-mesh): from 16 s (1 step) to 4.2 min (6 steps) on 16 vCPUs, summing to 7.1 min.", "r²SCANh relaxation in a fixed cell for the elastic constants, 2 runs (14 atoms, 2×2×2 k-mesh, 5 steps): 3.9 to 4.8 min each on 16 vCPUs (AMD EPYC).", "r²SCAN single point for the elastic constants, 4 runs (14 atoms): from 7 s (2×2×2 k-mesh) to 15 s (3×3×3 k-mesh) on 4 vCPUs (AMD EPYC), summing to 44 s.", "r²SCAN single point for the elastic constants, 2 runs (14 atoms, 7×7×7 k-mesh): 25 to 55 s each on 16 vCPUs.", "r²SCANh single point for the elastic constants, 2 runs (14 atoms, 3×3×3 k-mesh): 2.4 to 4.5 min each on 16 vCPUs.", "Together these used 6.4 vCPU-hours."]}}